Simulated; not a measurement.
{"formula": "SrMg14VO16", "space_group": "Pmmm", "property": "refractive index and optical absorption", "method": {"name": "r²SCAN+U by independent particles, moved to HSE06's gap, without excitons, local fields, phonons or spin–orbit coupling", "program": "dft", "known_error": "We have no test on magnets, and in our tests on 54 other crystals with direct gaps over 1.2 eV, it missed the refractive index measured below the gap by 3% on average."}, "notes": ["In a magnet one shift for all transitions is crude, and those within an ion's own shell, which colour many such crystals, are missing.", "HSE06 can hold up moments and open a false gap in a compound that is really a metal, as many with one d electron or a mixed valence are.", "The onsets share the error of HSE06's gap. In our tests on seven magnetic oxides of Ti or V, HSE06's gap was 0.9 to 2.2 eV wider than the measured one.", "The remaining notes are on the crystal's structure and ground state.", "In our tests on oxides, the gap in r²SCAN with a U missed measured ones by 0.5 eV on average, and was about as often too wide as too narrow.", "r²SCAN+U can choose the wrong magnetic order, or give one to a crystal that really has none."], "caution": "The crystal's structure or ground state is in some doubt; see the notes after the results.", "values": {"refractive_index_at_long_wavelengths": 1.76, "electronic_permittivity": 3.1, "refractive_index_at_589_nm": 1.78, "refractive_index_at_589_nm_by_polarisation": {"along a": 1.79, "along b": 1.77, "along c": 1.79}, "birefringence_at_long_wavelengths": 0.022, "birefringence_at_589_nm": 0.024, "abbe_number": null, "onset_of_direct_absorption_at_1_per_μm_eV": 4.8, "onset_above_band_gap_eV": 2.5, "onset_of_direct_absorption_at_10_per_μm_eV": 6.29, "direct_absorption_at_589_nm_per_μm": 0, "efficiency_of_an_ideal_solar_cell_0.5_μm_thick_by_direct_absorption_percent": 0.4}, "structure": {"cell": {"a": 4.341, "b": 8.545, "c": 8.62}, "sites": [["Sr", "1a", 0, 0, 0], ["Mg", "1e", 0, 0.5, 0], ["Mg", "1g", 0, 0.5, 0.5], ["Mg", "2o", 0.5, 0.2595, 0], ["Mg", "2p", 0.5, 0.2517, 0.5], ["Mg", "2s", 0.5, 0, 0.2583], ["Mg", "2t", 0.5, 0.5, 0.2514], ["Mg", "4u", 0, 0.2556, 0.255], ["V", "1c", 0, 0, 0.5], ["O", "1b", 0.5, 0, 0], ["O", "1d", 0.5, 0, 0.5], ["O", "1f", 0.5, 0.5, 0], ["O", "1h", 0.5, 0.5, 0.5], ["O", "2m", 0, 0.2725, 0], ["O", "2n", 0, 0.2569, 0.5], ["O", "2q", 0, 0, 0.2655], ["O", "2r", 0, 0.5, 0.2548], ["O", "4v", 0.5, 0.25, 0.2507]], "relaxed_in": "r²SCAN+U (U = 1 eV on V)", "starting_structure": "a calculated one from the Materials Project"}, "ground_state": {"method": "r²SCAN+U", "program": "dft", "energy_above_hull_meV_per_atom": 112, "magnetic_order": "antiferromagnetic"}, "notes_on_the_results": {"notes": ["Every transition is moved up by 0.65 eV, which makes the least direct gap 2.34 eV, as in HSE06. The band gap in HSE06 is 2.30 eV, and without phonons nothing is absorbed between the two. The calculated cell, of 64 atoms, is nearly 32 copies of a smaller one, whose bands it folds together, so the least direct gap here may be an indirect gap of that smaller cell.", "The transition across r²SCAN+U's least direct gap is forbidden or nearly so: its Kane energy 2|p|²/m is under 0.01 eV. No transition at that point up to 3.0 eV higher has a mean Kane energy of 1 eV.", "Direct absorption that is under 1 per μm, but can still matter in a thick piece, begins at the least direct gap of 2.34 eV.", "Some polarisation reaches 1 per μm at 4.79 eV, and at 5.79 eV all of them do, a spread of 1.01 eV. By axis, it is first reached at 4.79 eV along a, 5.79 eV along b and 4.79 eV along c. In between, the strongest absorption falls back to 1.0 per μm, at 5.30 eV.", "Up to 9 eV, the mean ε₂, smoothed by 0.1 eV, has a peak of 0.39 at 5.1 eV.", "The mean index rises by 0.0165 from 656 to 486 nm, for an Abbe number of 47.4, which doesn't count, since the crystal absorbs at or near those wavelengths.", "Sunlight (AM1.5G) offers 9.0 mA/cm² above the band gap of 2.30 eV, of which a film 500 nm thick on a mirror, with no reflection at its front, absorbs 0.2. With only the radiative loss of a perfect absorber with that gap, a film's efficiency would be 0.4%.", "The remaining notes are on the crystal's structure and ground state.", "The lowest calculated mixture of competing phases rests on the fitted energy of V, with which that metal's compounds are usually off by 0.1 eV for each of its atoms, and seldom by over 0.3. Alloys and other metal-rich compounds of V are left out in r²SCAN+U, and one of them might lower the mixture."]}, "run_times": {"this_property": ["HSE06 single point (64 atoms, 2×2×2 k-mesh, spin-polarised): 42 s on 16 vCPUs (AMD EPYC).", "r²SCAN+U single point with independent-particle optics (64 atoms, 81 k-points, 434 bands, k·p interpolation between the k-points, spin-polarised): 3.4 min on 16 vCPUs (AMD EPYC).", "r²SCAN+U single point with independent-particle optics (64 atoms, 81 k-points, 1 k-point for the optics, 103 empty bands, spin-polarised): 81 s on 16 vCPUs (AMD EPYC).", "Together these used 87 vCPU-minutes."]}}